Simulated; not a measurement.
{"formula": "Ca3MgTe4", "space_group": "P4/mmm", "property": "surface energy and band edges", "of": {"face": "(0 0 1)", "terminations": ["MgTe, with CaTe at 3.04 Å beneath it as cut", "CaTe, with CaTe at 3.19 Å and CaTe at 6.38 Å beneath it as cut"]}, "method": {"name": "r²SCAN+rVV10 on a slab, with HSE06 for the band edges that are marked so", "program": "dft", "known_error": "In our tests on ten faces, ionisation energies were on average 0.4 eV off in HSE06 and 0.8 in r²SCAN, and up to 1.1 and 1.7 too low (MgO), and seven faces' affinities 0.3 and 0.4 eV off on average, and up to 0.9 and 1.2; the surface energy is untested."}, "notes": ["The cut breaks 5.1 Ca–Te (3.07 Å) and 5.1 Mg–Te (3.00 Å) bonds per nm², for the two new faces together.", "The slab's two sides differ, so its energy and stress are their means, and any pair of numbers is in the order of the terminations.", "The slab is bare and stoichiometric. A learned potential (PET-OMat) chose its cut and starting positions, from which r²SCAN+rVV10 relaxed it, with its middle held. A reconstruction may have been missed.", "The remaining notes are on the crystal's structure and ground state.", "The gap in r²SCAN+rVV10 is typically 20 to 30% too narrow, by our tests.", "With spin–orbit coupling a gap in r²SCAN+rVV10 is usually too narrow, so it needn't be nearer the real one than the gap without."], "values": {"mean_surface_energy_J_per_m2": 0.38, "ionisation_energy_eV": [5.54, 4.6], "electron_affinity_eV": [3.7, 2.76], "ionisation_energy_hse06_eV": [5.74, 4.77], "electron_affinity_hse06_eV": [3.65, 2.68], "mean_tensile_surface_stress_averaged_over_directions_N_per_m": 0.3, "outer_atoms_move_out_from_slab_middle_A": [{"Mg": -0.23, "Te": 0.2}, {"Ca": -0.07, "Te": 0.04}]}, "structure": {"cell": {"a": 4.432, "c": 12.46}, "sites": [["Ca", "1a", 0, 0, 0], ["Ca", "2h", 0.5, 0.5, 0.2533], ["Mg", "1b", 0, 0, 0.5], ["Te", "1c", 0.5, 0.5, 0], ["Te", "1d", 0.5, 0.5, 0.5], ["Te", "2g", 0, 0, 0.259]], "relaxed_in": "r²SCAN+rVV10", "starting_structure": "a calculated one from the Alexandria database", "slab": {"atoms": 32, "thickness_A": 24.9, "surface_cell": {"a": 4.43, "b": 8.86, "gamma": 90.0}}}, "ground_state": {"method": "r²SCAN+rVV10", "program": "dft", "energy_above_hull_meV_per_atom": 36, "magnetic_order": "none"}, "notes_on_the_results": {"notes": ["Relaxing doubles the face's cell.", "The values leave out spin–orbit coupling, which takes the crystal's gap from 1.84 to 1.57 eV, and can move both band edges.", "Another cut of this face gives 0.44 J/m², as the mean of its two sides."]}, "run_times": {"this_property": ["The learned potential PET-OMat, first guess at the structure, which DFT may not use (8 atoms): 10 s on 4 vCPUs (AMD EPYC).", "The learned potential PET-OMat, screening and relaxations of candidate slabs, 3 runs (at most 128 atoms): from 30 s (1 face) to 4.5 min (14 faces) on 16 vCPUs (AMD EPYC), summing to 6.5 min.", "r²SCAN+rVV10 single point, 10 runs (cell with vacuum): from 14 s (32 atoms, 8 k-points) to 91 s (96 atoms, 4 k-points) on 16 vCPUs, summing to 7.4 min.", "r²SCAN+rVV10 single point, 13 runs: from 9 s (8 atoms, 50 k-points) to 44 s (32 atoms, 2 k-points, cell with vacuum) on 4 vCPUs (Intel Xeon), summing to 5.4 min.", "r²SCAN+rVV10 relaxation in a fixed cell, 9 runs (cell with vacuum): from 11 s (16 atoms, 16 k-points, 4 steps) to 65 s (48 atoms, 9 k-points, 5 steps) on 16 vCPUs, summing to 6.0 min.", "r²SCAN+rVV10 relaxation in a fixed cell (8 atoms, 16 k-points, cell with vacuum, 4 steps): 24 s on 4 vCPUs (Intel Xeon).", "r²SCAN+rVV10 single point with band energies, 5 runs (cell with vacuum): from 9 s (16 atoms, 25 k-points, bands at 23 k-points) to 2.4 min (32 atoms, 15 k-points, bands at 26 k-points) on 16 vCPUs, summing to 7.0 min.", "r²SCAN+rVV10 single point with band energies (8 atoms, 36 k-points, bands at 1 k-point): 9 s on 4 vCPUs (Intel Xeon).", "HSE06 single point with band energies (8 atoms, 36 k-points, bands at 2 k-points): 7 s on 16 vCPUs (AMD EPYC).", "HSE06 single point, 5 runs (cell with vacuum): from 12 s (8 atoms, 9 k-points) to 1.9 min (64 atoms, 2 k-points) on 16 vCPUs, summing to 3.4 min.", "Together these used 8.5 vCPU-hours.", "These runs were for 5 cuts of its faces together."]}}